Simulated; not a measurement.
{"formula": "Li4SeO5", "space_group": "C2/c", "property": "surface energy and band edges", "of": {"face": "(1 0 0)", "termination": "Li, with O at 0.18 Å and Li at 0.79 Å beneath it as cut"}, "method": {"name": "r²SCAN on a slab, with HSE06 for the band edges that are marked so", "program": "dft", "known_error": "In our tests on ten faces, ionisation energies were on average 0.4 eV off in HSE06 and 0.8 in r²SCAN, and up to 1.1 and 1.7 too low (MgO), and seven faces' affinities 0.3 and 0.4 eV off on average, and up to 0.9 and 1.2; the surface energy is untested."}, "notes": ["The cut breaks 26.9 Li–O (1.96 to 2.14 Å) bonds per nm², for the two new faces together.", "The slab is bare and stoichiometric. A learned potential (PET-OMat) chose its cut and starting positions, from which r²SCAN relaxed it, with its middle held. A reconstruction may have been missed.", "The remaining notes are on the crystal's structure and ground state.", "The gap in r²SCAN is typically 20 to 30% too narrow, by our tests."], "caution": "The crystal's structure or ground state is in some doubt; see the notes after the results.", "values": {"surface_energy_J_per_m2": 0.76, "ionisation_energy_eV": 5.82, "electron_affinity_eV": 2.35, "ionisation_energy_hse06_eV": 6.71, "electron_affinity_hse06_eV": 1.91, "gap_at_face_eV": 3.47, "tensile_surface_stress_averaged_over_directions_N_per_m": 0.1, "outer_atoms_move_out_from_slab_middle_A": {"Li": -0.17}}, "structure": {"cell": {"a": 8.692, "b": 5.725, "c": 7.797, "beta": 98.22}, "sites": [["Li", "8f", 0.1063, 0.1717, 0.4432], ["Li", "8f", 0.1984, 0.3354, 0.1464], ["Se", "4e", 0, 0.6714, 0.25], ["O", "4e", 0, 0.3711, 0.25], ["O", "8f", 0.0889, 0.1785, 0.9265], ["O", "8f", 0.178, 0.3288, 0.6596]], "relaxed_in": "r²SCAN", "starting_structure": "a calculated one from the Materials Project", "slab": {"atoms": 100, "thickness_A": 21.5, "surface_cell": {"a": 5.72, "b": 7.8, "gamma": 90.0}}}, "ground_state": {"method": "r²SCAN", "program": "dft", "energy_above_hull_meV_per_atom": 0, "magnetic_order": "none"}, "notes_on_the_results": {"notes": ["The remaining notes are on the crystal's structure and ground state.", "Learned potentials relaxed some other structures of this formula and put them higher, and DFT didn't calculate them, so one may still be lower."]}, "run_times": {"this_property": ["The learned potential PET-OMat, first guess at the structure, which DFT may not use (20 atoms): 11 s on 4 vCPUs (AMD EPYC).", "The learned potential PET-OMat, screening and relaxations of candidate slabs, 5 runs: from 96 s (at most 128 atoms, 1 face) to 8.1 min (at most 128 atoms, 14 faces) on 16 vCPUs (Intel Xeon), summing to 19 min.", "r²SCAN relaxation in a fixed cell, 6 runs (cell with vacuum): from 14 s (40 atoms, 16 k-points, 6 steps) to 42 s (100 atoms, 12 k-points, 5 steps) on 16 vCPUs, summing to 2.2 min.", "r²SCAN single point, 7 runs (cell with vacuum): from 9 s (40 atoms, 16 k-points) to 32 s (100 atoms, 12 k-points) on 16 vCPUs, summing to 2.0 min.", "r²SCAN single point, 5 runs: from 7 s (20 atoms, 4×4×4 k-mesh) to 23 s (60 atoms, 6 k-points, cell with vacuum) on 4 vCPUs (AMD EPYC), summing to 64 s.", "r²SCAN single point with band energies, 3 runs (cell with vacuum): from 35 s (60 atoms, 16 k-points, bands at 38 k-points) to 64 s (100 atoms, 12 k-points, bands at 29 k-points) on 16 vCPUs (AMD EPYC), summing to 2.5 min.", "r²SCAN single point with band energies, 2 runs (20 atoms, bands at 1 k-point): 5 s (30 k-points) and 5 s (36 k-points) on 4 vCPUs (AMD EPYC).", "HSE06 single point with band energies (20 atoms, 30 k-points, bands at 2 k-points): 14 s on 16 vCPUs (Intel Xeon).", "HSE06 single point, 3 runs (cell with vacuum): from 33 s (40 atoms, 9 k-points) to 55 s (60 atoms, 6 k-points) on 16 vCPUs (AMD EPYC), summing to 2.0 min.", "Together these used 7.6 vCPU-hours.", "These runs were for 3 cuts of its faces together."]}}